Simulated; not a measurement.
{"formula": "Ho6Cu16Al7", "space_group": "Fm-3m", "property": "orbital make-up of the electronic states", "method": {"name": "r²SCAN, with Löwdin's projections of the states", "program": "our DFT code", "known_error": "In our tests on 61 crystals, our DFT code and VASP agreed within 0.05 eV on a centre and 1 point on a share nine times in ten, but another choice of orbitals often changes a share by 10 to 60% of itself, and typically moves a centre by 0.1 eV, or by 0.3 for an early metal's d and 0.7 for a metal's p."}, "notes": ["Our DFT code projects the states on free atoms' orbitals, made orthogonal by Löwdin's method, and our own script averages over energy, so counts and shares are approximate.", "A shell's centre is the mean energy of the middle 80% of its filled states, over all its element's atoms, and its marks are the means around their 10% and 90% points. Its count includes its share of the bonds, so a formally empty shell has one too.", "Energies are from the Fermi level, and states are counted down to −12 eV, or −17 for Ho 5d and Al 3p. A shell may have gaps between its marks, so its centre is a mean and needn't be a level. Weight in a distant band can pull a mark far out, and the centre too.", "Densities of states are of both spins, and are converged to about 5%, except beside narrow peaks and in dips. Those at the Fermi level are averaged over about 0.1 eV, so beside a steep edge they take in its tail.", "The rest of the states lies in shells that aren't named, such as most elements' outer s, or in no orbital, as between the atoms. Most metals' empty p shells aren't projected on, so their neighbours' counts and shares take in part of that weight.", "The d shell of Ho is wide enough to take in part of the neighbours' states, so its weight in the filled states and at the Fermi level can be too high.", "The remaining notes are on the crystal's structure and ground state.", "Ho is calculated as trivalent, with its 4f electrons held in the core, so their moment and levels are left out. Its PAW file is pslibrary's, regenerated with an added f projector that was set by agreement with VASP."], "values": {"filled_shells": {"Ho 5d": {"electrons_per_atom": 2.3, "centre_eV": -2.16, "lower_mark_eV": -5.7, "upper_mark_eV": -0.2}, "Cu 3d": {"electrons_per_atom": 9.7, "centre_eV": -3.35, "lower_mark_eV": -4.4, "upper_mark_eV": -2.4}, "Al 3p": {"electrons_per_atom": 2.7, "centre_eV": -2.97, "lower_mark_eV": -6.1, "upper_mark_eV": -0.5}}, "states_at_the_fermi_level_per_eV_per_atom": 0.46, "mean_states_per_eV_per_atom_in_ranges_from_the_fermi_level": {"−1.5 to 0 eV": 0.5, "−0.3 to 0 eV": 0.51, "0 to 0.3 eV": 0.44, "0 to 1.5 eV": 0.34}, "shares_at_the_fermi_level_percent": {"Ho 5d": 42, "Al 3p": 26, "Cu 3d": 14, "the rest": 19}, "states_at_the_fermi_level_per_eV_per_atom_of_its_element": {"Ho 5d": 0.93, "Cu 3d": 0.12, "Al 3p": 0.49}}, "structure": {"cell": {"a": 12.202}, "sites": [["Ho", "24e", 0.2866, 0, 0], ["Cu", "32f", 0.1222, 0.1222, 0.1222], ["Cu", "32f", 0.3264, 0.3264, 0.3264], ["Al", "4a", 0, 0, 0], ["Al", "24d", 0, 0.25, 0.25]], "relaxed_in": "r²SCAN", "starting_structure": "a calculated one from the Materials Project"}, "ground_state": {"method": "r²SCAN", "program": "our DFT code", "energy_above_hull_meV_per_atom": 0, "magnetic_order_without_4f_moments": "none"}, "notes_on_the_results": {"notes": ["Within 1.5 eV of the Fermi level the density of states, per eV and atom and averaged over about 0.1 eV, is highest (0.60) at −0.75 eV. Within 1.5 eV of the Fermi level it is lowest (0.19) at +1.30 eV."]}, "run_times": {"this_property": ["Our DFT code, r²SCAN single point with density of states (29 atoms, 5×5×5 k-mesh, 10×10×10 k-mesh for the density of states): 55 s on 16 vCPUs (AMD EPYC)."]}}